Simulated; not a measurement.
{"formula": "KNa3Np2S6", "space_group": "C2/m", "property": "relaxed structure and formation energy", "method": {"name": "r²SCAN", "program": "dft", "known_error": "On compounds of Pa to Cm in our tests, with or without rVV10, it missed over 50 measured formation enthalpies by 0.07 to 0.08 eV per atom and 147 volumes by 2.2% on average."}, "notes": ["A learned potential took the relaxation's first steps, and DFT finished it. No distortion of lower symmetry was looked for, except any that an order of spins or orbitals brings, so the crystal may be unstable against one.", "The values with spin–orbit coupling rest on a further run, with no atom moved and the spins started along c. All the others leave it out. With Pa to Cm we haven't tested the coupling's effect on the formation energy against measurement, and it can differ much between functionals and between programs.", "The hull is built from a list of measured and predicted phases of these elements, in the same method. Most of those were relaxed by a learned potential and then loosely by DFT, which in a few left the potential's cell as it was.", "In our tests the cohesive energies of Th to Cm missed by up to 1 eV per atom.", "A label such as Na1 counts that element's sites, in the structure's order.", "The formation energy is relative to bcc K, bcc Na, α-Np and orthorhombic S₈.", "Our list of phases has no other structure of this formula, so none was compared.", "A partly filled 5f shell has several states in r²SCAN, and a calculation can end in one that is up to 0.1 eV per atom above the lowest, with another gap and another ranking of the magnetic orders.", "The moments on neptunium are the spins alone, without the orbital moment, which opposes the spin and is usually as large or larger. The real moments on neptunium, and their order, may be quite different, or they may vanish.", "Neptunium has no stable isotope, so this crystal is radioactive.", "With spin–orbit coupling a gap in r²SCAN is usually too narrow, so it needn't be nearer the real one than the gap without.", "r²SCAN can choose the wrong magnetic order, or give one to a crystal that really has none."], "values": {"formation_energy_eV_per_atom": -1.689, "energy_above_hull_meV_per_atom": 72, "cohesive_energy_eV_per_atom": 4.23, "band_gap_eV": 1.09, "gap_is_direct": true, "least_direct_gap_eV": 1.09, "density_g_per_cm3": 4.39, "volume_Å3_per_atom": 24.43, "magnetic_order": "antiferromagnetic", "kind_of_order_is_decided_in_this_method": true, "net_moment_μB_per_formula_unit": 0.0, "formation_energy_with_spin_orbit_eV_per_atom": -1.685, "band_gap_with_spin_orbit_eV": 0.96, "dimensions_of_bonding": 3, "is_polar": false, "nearest_neighbours_Å": {"Np–S": 2.55, "Na–S": 2.81, "K–S": 3.06}, "neighbours": {"K": "6 S (4 at 3.06 and 2 at 3.07 Å) [KS₆ octahedron, angles 79 to 101°]", "Na1": "6 S (4 at 2.81 and 2 at 2.99 Å) [NaS₆ octahedron, angles 83 to 97°]", "Na2": "6 S at 2.84 to 3.11 Å [NaS₆ octahedron, angles 81 to 101°]", "Np": "6 S at 2.55 to 2.80 Å [NpS₆ octahedron, angles 82 to 97°]", "S1": "3 Np (1 at 2.78 and 2 at 2.80 Å) and 3 Na (1 at 2.99 and 2 at 3.10 Å)", "S2": "2 Np at 2.73 Å, 3 Na (1 at 2.84 and 2 at 3.11 Å) and 1 K at 3.07 Å", "S3": "1 Np at 2.55 Å, 3 Na (2 at 2.81 and 1 at 3.00 Å) and 2 K at 3.06 Å"}, "shortest_distances_of_other_pairs_Å": {"K–Na": 3.9}, "lowest_mixture_of_other_formulas": [{"formula": "Na2NpS3", "space_group": "C2/m", "share_of_atoms": 0.667, "formation_energy_eV_per_atom": -1.746, "structure_is_by_analogy": true}, {"formula": "K3NaNp2S6", "space_group": "C2/m", "share_of_atoms": 0.333, "formation_energy_eV_per_atom": -1.791, "structure_is_from": "Alexandria"}], "energy_above_that_mixture_meV_per_atom": 72}, "structure": {"cell": {"a": 17.531, "b": 4.083, "c": 8.362, "beta": 101.61}, "sites": [["K", "2a", 0, 0, 0], ["Na", "2c", 0, 0, 0.5], ["Na", "4i", 0.3424, 0, 0.1652], ["Np", "4i", 0.3352, 0, 0.6686], ["S", "4i", 0.1743, 0, 0.5645], ["S", "4i", 0.1776, 0, 0.1213], ["S", "4i", 0.4838, 0, 0.7223]], "relaxed_in": "r²SCAN", "before_relaxation": {"source": "a calculated one from the Alexandria database", "space_group": "C2/m", "cell": {"a": 17.58, "b": 4.056, "c": 8.394, "beta": 101.81}, "sites": [["K", "2a", 0, 0, 0], ["Na", "2c", 0, 0, 0.5], ["Na", "4i", 0.3423, 0, 0.1673], ["Np", "4i", 0.3335, 0, 0.6658], ["S", "4i", 0.175, 0, 0.5615], ["S", "4i", 0.1776, 0, 0.1256], ["S", "4i", 0.482, 0, 0.7209]]}}, "notes_on_the_results": {"notes": ["Through its 6 S, Na1 shares edges with 6 Na and 4 Np, and corners with 2 Np. Through its 6 S, Na2 shares edges with 6 Na and 4 Np, and corners with 5 Np. Through its 6 S, Np shares edges with 6 Na and 4 Np, and corners with 6 Na. That count leaves out K.", "Its gap is called direct or indirect in the zone of the magnetic cell, which is twice as large as the crystal's primitive cell and folds its bands. r²SCAN puts the filled 5f levels of neptunium too high and the empty ones too low, so the real gap may be much wider than r²SCAN's."]}, "run_times": {"relaxation_and_ground_state": ["The learned potential PET-OMat, first guess at the structure, which DFT may not use (12 atoms): 8 s on 4 vCPUs (Intel Xeon).", "r²SCAN single point, 2 runs (12 atoms): 41 s (80 k-points, light settings) and 3.1 min (36 k-points, spin-polarised) on 4 vCPUs (Intel Xeon).", "r²SCAN single point, 16 runs (spin-polarised): from 20 s (24 atoms, 40 k-points, light settings) to 5.8 min (24 atoms, 75 k-points) on 16 vCPUs, summing to 27 min.", "r²SCAN relaxation, 2 runs (spin-polarised): 88 s (12 atoms, 80 k-points, 6 steps) and 2.5 min (24 atoms, 18 k-points, 5 steps) on 16 vCPUs (Intel Xeon).", "r²SCAN single point with band energies, 3 runs (24 atoms, spin-polarised): from 93 s (18 k-points, bands at 12 k-points) to 6.4 min (75 k-points, bands at 78 k-points) on 16 vCPUs, summing to 11 min.", "r²SCAN+SOC single point with band energies, 2 runs (24 atoms, 18 k-points): 5.6 min (bands at 12 k-points) and 1.7 h (with a search for the band edges over many further k-points) on 16 vCPUs.", "Together these used 40 vCPU-hours."]}}